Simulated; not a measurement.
{"formula": "Y2ZnGa", "space_group": "P4/mmm", "property": "Bader charges", "method": {"name": "r²SCAN, with Bader's analysis of the density", "program": "our DFT code", "known_error": "In our tests on over 100 crystals, our DFT code's and VASP's mean charges of an element differed by 0.01 e in the median, and by about 0.3 e at most, in perchlorates, where our DFT code's match a calculation with all the electrons."}, "notes": ["A Bader charge is not an oxidation state: in a salt it's usually smaller, and in an alloy it also counts how the atoms share the space.", "Our own script averages the atoms' charges, and gives any maximum of the density on a bond between two like atoms of a non-metal or metalloid to those atoms.", "Electrons between the atoms, as in an electride, count as an atom's unless the density has a maximum there."], "caution": "The crystal's structure or ground state is in some doubt; see the notes after the results.", "values": {"mean_charges_e": {"Y": 1.47, "Zn": -1.37, "Ga": -1.56}, "mean_basin_volumes_Å3": {"Y": 17.4, "Zn": 26.8, "Ga": 29.1}}, "structure": {"cell": {"a": 3.565, "c": 7.131}, "sites": [["Y", "2g", 0, 0, 0.2487], ["Zn", "1c", 0.5, 0.5, 0], ["Ga", "1d", 0.5, 0.5, 0.5]], "relaxed_in": "r²SCAN", "starting_structure": "a calculated one from the Alexandria database"}, "ground_state": {"method": "r²SCAN", "program": "our DFT code", "energy_above_hull_meV_per_atom": 42, "magnetic_order": "none"}, "notes_on_the_results": {"notes": ["The remaining notes are on the crystal's structure and ground state.", "Another structure of this formula, one from the Materials Project in space group Fm-3m, lies 13 meV per atom below the crystal."]}, "run_times": {"this_property": ["Our DFT code, r²SCAN single point with Bader charges (4 atoms, 2,366 k-points): 18 s on 4 vCPUs (AMD EPYC)."]}}